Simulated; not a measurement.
{"property": "how strain changes a hop's barrier", "host": "rock-salt TiN", "formula": "TiN", "defect": "Zr on a site of Ti paired with a vacancy of Ti", "symbol": "Zr_Ti–v_Ti", "method": "Plane-wave PAW DFT, in a supercell of 128 sites with 4×4×4 k-points, Methfessel–Paxton smearing of 0.2 eV and the defect's own symmetry, at 0 K and without vibrations, dispersion or spin–orbit coupling. The starts are the lowest form and the highest saddle of the lowest path for long-range travel that a search with elastic bands had found in r²SCAN, without strain and with an older build. That path keeps the vacancy within 4.3 Å of the guest. PBEsol relaxed the atoms to 0.005 eV/Å without strain, and to 0.01 at each strain of the series. The saddle, to twice those forces, came from a minimum-mode search on 2×2×2 k-points that tested its curvature and order once but not its ends, and was mostly followed by relaxations across that mode and our own Newton steps along it. r²SCAN and RPBE each moved the atoms again, without strain. Each method has its own lattice and elastic constants, and its cutoff's middle is 510 eV in PBEsol, 570 eV in r²SCAN and 510 eV in RPBE. Each relaxed cell was searched for lower electronic states of that symmetry. A strained one starts from the unstrained structure and magnetic order, so another form may come lower under strain. Dipoles come from the stress less the perfect supercell's, averaged over the defect's own symmetry.", "known_error": "This kind missed its check against measurements. The main methods missed five measured migration volumes, all small and four of them in metals, by 93% of their mean size on average, and one in its sign. PBEsol came within 15% on average of ten activation volumes of diffusion in Cu, Ag, Au and Al, but those are mostly the vacancy's formation. Five interstitials' anisotropies at rest in bcc metals came within 4% on average, though four were measured only as one range. No compound or saddle's anisotropy was checked. The k-mesh suits the barrier and the migration volume, in which its error mostly cancels, but is coarse for each state's own relaxation volume and dipole. ", "definitions": "Strain and stress are positive in tension. The conventional cell's a lies along x and its b in the plane of x and y, and tensors are listed as xx, yy, zz, yz, xz and xy. The elastic dipole is minus the formation energy's slope in the strain, with the atoms' chemical potentials fixed. The relaxation volume is that energy's slope in the pressure, where 1 Å³ is 6.24 meV/GPa. It's the crystal's change of volume at a fixed number of sites. An atom's listed neighbours are only its nearest, and may leave out bonds that are over about a tenth longer. So these volumes and the series leave out the new site that a vacancy's atom may take elsewhere, which its formation volume and enthalpy would include. The barrier is the saddle's energy over the lowest form's, which needn't lie beside it, and leaves out the defect's formation. The migration dipole is the saddle's less the mean over the lowest form's orientations, and a positive migration volume means that pressure raises the barrier. Under biaxial strain the crystal is a film on the named plane with a free face, and under uniaxial stress a bar along the named direction with free sides, both by linear elasticity. Slopes are for the printed orientation under each equivalent plane or direction. The series takes at each sign the one that lowers the energy most, as if the defect could turn, and does so for the form and the saddle separately, so it gives the easiest copy of this hop, which needn't be enough for long-range travel. The barrier's slopes hold only while a strain splits the lowest form's orientations by less than kT.", "notes": ["The series changes the barrier by more than the margin at which the search met another form. No such rival was strained, so at the larger strains this needn't be the barrier to travel."], "host_crystal": {"space_group": "Fm-3m", "a_b_c_Å": {"PBEsol": [4.204, 4.204, 4.204], "r²SCAN": [4.232, 4.232, 4.232], "RPBE": [4.274, 4.274, 4.274]}, "volume_per_atom_Å3": {"PBEsol": 9.29, "r²SCAN": 9.47, "RPBE": 9.76}, "bulk_modulus_GPa": {"PBEsol": 301, "r²SCAN": 296, "RPBE": 262}, "elastic_constants_in_PBEsol_GPa": {"C11": 644, "C12": 129, "C44": 173}}, "lowest_form": {"structure_in_PBEsol": {"point_group_within_0.04_Å": "mm2", "in_words": "One Zr has 6 N at 2.13 to 2.20 Å, and lies on a site of Ti, which in the perfect crystal has 6 neighbours at a mean 2.10 Å. A site of Ti, which in the perfect crystal has 6 neighbours at a mean 2.10 Å, is empty, with 6 N at 2.15 to 2.17 Å from its middle.", "nearest_atoms_Å": ["Zr -1.03 -1.03 0.00", "N 1.10 -1.14 0.00", "N -1.14 1.10 0.00", "N 1.03 1.03 2.15", "N 3.18 1.03 0.00", "N 1.03 1.03 -2.15", "N 1.03 3.18 0.00", "N -1.07 -1.07 2.17", "N -1.07 -1.07 -2.17", "N -1.07 -3.23 0.00", "N -3.23 -1.07 0.00"]}, "Bader_charges_and_volumes_in_PBEsol": "Zr +1.99 e and 10.3 Å³; the perfect host's N -1.73 e and 10.8 Å³; the perfect host's Ti +1.73 e and 7.8 Å³", "elastic_dipole_eV": {"PBEsol": [5.0, 5.0, 4.7, 0.0, 0.0, -1.0], "r²SCAN": [5.2, 5.2, 4.9, 0.0, 0.0, -1.0], "RPBE": [4.5, 4.5, 4.2, 0.0, 0.0, -0.9]}, "relaxation_volume_Å3": {"PBEsol": 2.6, "r²SCAN": 2.7, "RPBE": 2.7}}, "saddle": {"structure_in_PBEsol": {"point_group_within_0.04_Å": "mmm", "in_words": "One Zr lies between the sites, with 2 N at 1.96 Å. A site of Ti, which in the perfect crystal has 6 neighbours at a mean 2.10 Å, is empty, with 4 N at 2.01 to 2.15 Å and 2 N at 2.46 Å from its middle. A second has the same distances. The host's other largest moves are N by 0.48 Å and N by 0.48 Å.", "nearest_atoms_Å": ["Zr 0.00 0.00 0.00", "N 1.39 -1.39 0.00", "N -1.39 1.39 0.00", "N 0.99 0.99 2.00", "N -0.99 -0.99 2.00", "N 0.99 0.99 -2.00", "N -0.99 -0.99 -2.00", "N 3.20 1.03 0.00", "N -1.03 -3.20 0.00", "N 1.03 3.20 0.00", "N -3.20 -1.03 0.00"]}, "Bader_charges_and_volumes_in_PBEsol": "Zr +2.02 e and 11.4 Å³", "elastic_dipole_eV": {"PBEsol": [19.3, 19.3, -2.5, 0.0, 0.0, -16.3], "r²SCAN": [19.3, 19.3, -1.8, 0.0, 0.0, -16.8], "RPBE": [17.8, 17.8, -0.8, 0.0, 0.0, -15.3]}, "relaxation_volume_Å3": {"PBEsol": 6.4, "r²SCAN": 6.6, "RPBE": 7.1}}, "hop": {"largest_moves_between_its_ends": "Zr by (2.0, 2.0, 0.0) Å", "barrier_eV": {"PBEsol": 4.59, "r²SCAN": 4.52, "RPBE": 4.24}, "migration_dipole_eV": {"PBEsol": [14.4, 14.4, -7.4, 0.0, 0.0, -16.3], "r²SCAN": [14.3, 14.3, -6.9, 0.0, 0.0, -16.8], "RPBE": [13.4, 13.4, -5.2, 0.0, 0.0, -15.3]}, "migration_volume_Å3": {"PBEsol": 3.8, "r²SCAN": 3.9, "RPBE": 4.4}, "slopes_of_the_barrier": {"meV_per_%_of_biaxial_strain": {"(0 0 1)": {"PBEsol": -318, "r²SCAN": -315, "RPBE": -292}, "(0 1 0), (1 0 0)": {"PBEsol": -12, "r²SCAN": -12, "RPBE": -21}}, "meV_per_%_of_strain_under_uniaxial_stress": {"[1 0 0], [0 1 0]": {"PBEsol": -133, "r²SCAN": -129, "RPBE": -119}, "[0 0 1]": {"PBEsol": 122, "r²SCAN": 120, "RPBE": 102}}}, "classical_rates_with_an_assumed_prefactor_of_1e13_per_s": {"at_400_°C": {"log10_of_hops_per_s": {"PBEsol": -21.4, "r²SCAN": -20.8, "RPBE": -18.7}, "factor_at_1_GPa_of_pressure": {"PBEsol": 0.66, "r²SCAN": 0.66, "RPBE": 0.62}, "range_of_the_methods_in_decades": 2.6}}}, "agreement_of_the_methods": "Each of the defect's volumes and slopes has 3 methods. Of the 7 that aren't close to zero, they agree on every sign, and their range is a median 10% of the largest size.", "series_in_PBEsol": {"hydrostatic_pressure": {"volume_change_%": [-1.5, 0.0, 1.5], "pressure_GPa": [4.67, 0.0, -4.36], "lowest_form": {"mean_distance_from_Zr_to_its_6_nearest_N_Å": [2.158, 2.168, 2.178], "mean_distance_from_an_empty_site_of_Ti_to_its_neighbours_Å": [2.143, 2.161, 2.178]}, "saddle": {"mean_distance_from_Zr_to_its_2_nearest_N_Å": [1.952, 1.96, 1.967], "mean_distance_from_an_empty_site_of_Ti_to_its_neighbours_Å": [2.192, 2.206, 2.221]}, "barrier_eV": [4.698, 4.591, 4.483]}, "biaxial_strain_on_(0 0 1)_unless_another_is_named": {"strain_%": [-2.0, -1.0, 0.0, 1.0, 2.0], "stress_GPa": [-16.43, -7.69, 0.0, 6.76, 12.67], "volume_change_per_unit_strain": 1.6, "lowest_form": {"plane": ["(0 1 0)", "(0 1 0)", null, "(0 0 1)", "(0 0 1)"], "mean_distance_from_Zr_to_its_6_nearest_N_Å": [2.147, 2.158, 2.168, 2.179, 2.189], "mean_distance_from_an_empty_site_of_Ti_to_its_neighbours_Å": [2.125, 2.142, 2.161, 2.178, 2.196]}, "saddle": {"plane": ["(0 1 0)", "(0 1 0)", null, "(0 0 1)", "(0 0 1)"], "mean_distance_from_Zr_to_its_2_nearest_N_Å": [1.955, 1.957, 1.96, 1.978, 1.996], "mean_distance_from_an_empty_site_of_Ti_to_its_neighbours_Å": [2.178, 2.192, 2.206, 2.223, 2.239]}, "barrier_eV": [4.506, 4.578, 4.591, 4.272, 3.949]}, "uniaxial_stress_along_[1 0 0]_unless_another_is_named": {"strain_%": [-1.0, 0.0, 1.0], "stress_GPa": [-6.35, 0.0, 5.67], "volume_change_per_unit_strain": 0.67, "lowest_form": {"direction": ["[0 0 1]", null, "[1 0 0]"], "mean_distance_from_Zr_to_its_6_nearest_N_Å": [2.164, 2.168, 2.173], "mean_distance_from_an_empty_site_of_Ti_to_its_neighbours_Å": [2.153, 2.161, 2.168]}, "saddle": {"direction": ["[0 0 1]", null, "[1 0 0]"], "mean_distance_from_Zr_to_its_2_nearest_N_Å": [1.965, 1.96, 1.968], "mean_distance_from_an_empty_site_of_Ti_to_its_neighbours_Å": [2.201, 2.206, 2.213]}, "barrier_eV": [4.457, 4.591, 4.448]}}, "run_times": ["PBEsol relaxation and search for lower states of the perfect supercell, in the DFT code (128 atoms): 54 s on 32 vCPUs (AMD EPYC).", "PBEsol relaxation and search for lower states, in the DFT code (127 atoms): 1,396 s on 32 vCPUs (Intel Xeon).", "PBEsol relaxations and searches for lower states under strain of the perfect supercell, in the DFT code, 5 runs (128 atoms): 111 to 701 s each on 32 vCPUs (AMD EPYC).", "PBEsol relaxations and searches for lower states under strain, in the DFT code, 3 runs (127 atoms): 949 to 3,206 s each on 32 vCPUs (AMD EPYC, Intel Xeon).", "PBEsol saddle search, in the DFT code (127 atoms): 376 s on 32 vCPUs (Intel Xeon).", "PBEsol saddle search and search for lower states, in the DFT code (127 atoms): 597 s on 32 vCPUs (Intel Xeon).", "PBEsol saddle searches and searches for lower states under strain, in the DFT code, 3 runs (127 atoms): 933 to 2,477 s each on 32 vCPUs (Intel Xeon).", "r²SCAN relaxation and search for lower states of the perfect supercell, in the DFT code (128 atoms): 100 s on 32 vCPUs (AMD EPYC).", "r²SCAN relaxation and search for lower states, in the DFT code (127 atoms): 461 s on 32 vCPUs (AMD EPYC).", "r²SCAN saddle search and search for lower states, in the DFT code (127 atoms): 630 s on 32 vCPUs (Intel Xeon).", "RPBE relaxation and search for lower states of the perfect supercell, in the DFT code (128 atoms): 62 s on 32 vCPUs (AMD EPYC).", "RPBE relaxation and search for lower states, in the DFT code (127 atoms): 778 s on 32 vCPUs (AMD EPYC 9755).", "RPBE saddle search and search for lower states, in the DFT code (127 atoms): 313 s on 32 vCPUs (AMD EPYC)."]}